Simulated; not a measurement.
{"formula": "NbVAu", "space_group": "Cm", "property": "orbital make-up of the electronic states", "method": {"name": "r²SCAN, with Löwdin's projections of the states", "program": "our DFT code", "known_error": "In our tests on 61 crystals, our DFT code and VASP agreed within 0.05 eV on a centre and 1 point on a share nine times in ten, but another choice of orbitals often changes a share by 10 to 60% of itself, and typically moves a centre by 0.1 eV, or by 0.3 for an early metal's d and 0.7 for a metal's p."}, "notes": ["Our DFT code projects the states on free atoms' orbitals, made orthogonal by Löwdin's method, and our own script averages over energy, so counts and shares are approximate.", "A shell's centre is the mean energy of the middle 80% of its filled states, over all its element's atoms, and its marks are the means around their 10% and 90% points. Its count includes its share of the bonds, so a formally empty shell has one too.", "Energies are from the Fermi level, and states are counted down to −12 eV, or −17 for Nb 4d and V 3d. A shell may have gaps between its marks, so its centre is a mean and needn't be a level. Weight in a distant band can pull a mark far out, and the centre too.", "Densities of states are of both spins, and are converged to about 5%, except beside narrow peaks and in dips. Those at the Fermi level are averaged over about 0.1 eV, so beside a steep edge they take in its tail.", "The rest of the states lies in shells that aren't named, such as most elements' outer s, or in no orbital, as between the atoms. Most metals' empty p shells aren't projected on, so their neighbours' counts and shares take in part of that weight.", "These states are calculated without spin–orbit coupling, which would split Au 5d.", "The remaining notes are on the crystal's structure and ground state.", "r²SCAN can give a metal moments that are too large, or that the real one lacks, and can choose the wrong order.", "r²SCAN's large moments on V made several metals' volumes over 5% too large in our tests."], "values": {"filled_shells": {"Nb 4d": {"electrons_per_atom": 4.4, "centre_eV": -2.07, "lower_mark_eV": -5.7, "upper_mark_eV": -0.5}, "V 3d": {"electrons_per_atom": 3.9, "centre_eV": -1.47, "lower_mark_eV": -4.2, "upper_mark_eV": -0.4}, "Au 5d": {"electrons_per_atom": 9.5, "centre_eV": -5.49, "lower_mark_eV": -6.5, "upper_mark_eV": -3.6}}, "states_at_the_fermi_level_per_eV_per_atom": 0.72, "mean_states_per_eV_per_atom_in_ranges_from_the_fermi_level": {"−1.5 to 0 eV": 1.12, "−0.3 to 0 eV": 0.76, "0 to 0.3 eV": 0.73, "0 to 1.5 eV": 0.8}, "shares_at_the_fermi_level_percent": {"V 3d": 42, "Nb 4d": 39, "Au 5d": 6, "the rest": 13}, "states_at_the_fermi_level_per_eV_per_atom_of_its_element": {"Nb 4d": 0.85, "V 3d": 0.91, "Au 5d": 0.12}}, "structure": {"cell": {"a": 9.203, "b": 4.102, "c": 5.69, "beta": 114.52}, "sites": [["Nb", "2a", 0, 0, 0], ["Nb", "2a", 0.312, 0, 0.6405], ["V", "2a", 0.3173, 0, 0.1565], ["V", "2a", 0.636, 0, 0.3132], ["Au", "2a", 0.6582, 0, 0.8239], ["Au", "2a", 0.9736, 0, 0.4798]], "relaxed_in": "r²SCAN", "starting_structure": "a calculated one from the Alexandria database"}, "ground_state": {"method": "r²SCAN", "program": "our DFT code", "energy_above_hull_meV_per_atom": 72, "magnetic_order": "antiferromagnetic"}, "notes_on_the_results": {"notes": ["Within 1.5 eV of the Fermi level the density of states, per eV and atom and averaged over about 0.1 eV, is highest (1.42) at −1.20 eV. It stays above half of that from −2.33 to +0.23 eV, which reaches beyond those 1.5 eV. Within 1.5 eV of the Fermi level it is lowest (0.71) at +0.25 eV."]}, "run_times": {"this_property": ["Our DFT code, r²SCAN single point with density of states (12 atoms, 10×10×10 k-mesh, 18×18×18 k-mesh for the density of states, spin-polarised): 24 min on 16 vCPUs (Intel Xeon)."]}}